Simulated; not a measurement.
{"formula": "CaAlSiO4(OH)", "space_group": "P2_12_12_1", "property": "electric field gradients and quadrupole couplings", "method": {"name": "r²SCAN", "program": "dft", "known_error": "In our tests on 74 crystals, 83 quadrupole couplings of various elements lay typically 10% from the measured ones, and within 25% four times in five, though small ones can be far off."}, "notes": ["The gradients are for atoms at rest. Vzz is the tensor's principal value of largest size. A coupling is the size of eQVzz/h, for the isotope's tabulated quadrupole moment Q (Stone, IAEA, INDC(NDS)-0833, 2021). A site's number counts its element's sites in the structure's order.", "Our tests had no ²H. Where water or a CH₃, NH₃ or NH₄ group turns, a measured coupling is an average, and can be far smaller.", "The remaining notes are on the crystal's structure and ground state.", "The gap in r²SCAN is typically 20 to 30% too narrow, by our tests."], "caution": "Some of these results are doubtful; see the notes after them.", "structure": {"cell": {"a": 5.68, "b": 7.048, "c": 8.529}, "sites": [["Ca", "4a", 0.0297, 0.1376, 0.3361], ["Al", "4a", 0.243, 0.2612, 0.9951], ["H", "4a", 0.0189, 0.9777, 0.0081], ["Si", "4a", 0.0124, 0.6192, 0.8099], ["O", "4a", 0.0046, 0.1039, 0.0652], ["O", "4a", 0.0101, 0.9286, 0.5715], ["O", "4a", 0.0726, 0.7878, 0.9316], ["O", "4a", 0.2322, 0.1475, 0.79], ["O", "4a", 0.2417, 0.6122, 0.6924]], "relaxed_in": "r²SCAN", "starting_structure": "a measured one from the Crystallography Open Database"}, "values": {"sites": {"Ca": {"Vzz_1e21_V_per_m2": -2.81, "asymmetry": 0.12, "isotope": "43Ca", "quadrupole_coupling_size_MHz": 2.78, "highest_NQR_line_MHz": 0.594}, "Al": {"Vzz_1e21_V_per_m2": 2.5, "asymmetry": 0.83, "Vzz_axis": "towards a neighbouring O", "isotope": "27Al", "quadrupole_coupling_size_MHz": 8.85, "highest_NQR_line_MHz": 2.4}, "H": {"Vzz_1e21_V_per_m2": 2.11, "asymmetry": 0.04, "isotope": "2H", "quadrupole_coupling_size_MHz": 0.145, "highest_NQR_line_MHz": 0.111}, "Si": {"Vzz_1e21_V_per_m2": -2.06, "asymmetry": 0.99}, "O1": {"Vzz_1e21_V_per_m2": 8.09, "asymmetry": 0.62, "isotope": "17O", "quadrupole_coupling_size_MHz": 5.01, "highest_NQR_line_MHz": 1.41}, "O2": {"Vzz_1e21_V_per_m2": 6.51, "asymmetry": 0.81, "isotope": "17O", "quadrupole_coupling_size_MHz": 4.03, "highest_NQR_line_MHz": 1.1}, "O3": {"Vzz_1e21_V_per_m2": 5.21, "asymmetry": 0.25, "isotope": "17O", "quadrupole_coupling_size_MHz": 3.23, "highest_NQR_line_MHz": 0.956}, "O4": {"Vzz_1e21_V_per_m2": 6.38, "asymmetry": 0.24, "isotope": "17O", "quadrupole_coupling_size_MHz": 3.95, "highest_NQR_line_MHz": 1.17}, "O5": {"Vzz_1e21_V_per_m2": 6.17, "asymmetry": 0.43, "isotope": "17O", "quadrupole_coupling_size_MHz": 3.82, "highest_NQR_line_MHz": 1.11}}}, "ground_state": {"method": "r²SCAN", "program": "dft", "energy_above_hull_meV_per_atom": 0, "magnetic_order": "none"}, "notes_on_the_results": {"notes": ["By Löwdin's projections, Al's p orbital along the axis of Vzz holds 0.40 electrons, and the two across it 0.43 each on average. These counts move charge from anions to cations, so they compare only between sites with like neighbours, and to about 0.03 electron. In our tests an imbalance of under 0.2 electron followed the gradient poorly.", "Where the asymmetry is near 1, Vzz's sign and axis say little."]}, "run_times": {"this_property": ["r²SCAN single point with electric field gradients (36 atoms, 120 k-points): 14 s on 16 vCPUs (AMD EPYC).", "r²SCAN single point (36 atoms, 120 k-points): 19 s on 16 vCPUs (AMD EPYC).", "Together these used 8.8 vCPU-minutes."]}}